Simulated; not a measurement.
{"what": "The passage of one Cl atom through graphene with a divacancy whose 4 rim atoms are replaced by N and O in turn.", "series": ["Non-metal atoms through graphene with a divacancy whose 4 rim atoms are replaced by N and O in turn (the atom changes)", "Cl atoms through openings in graphene (the opening changes)"], "method": "Plane-wave PAW DFT in VASP 6.6.1, with Gaussian smearing of 0.05 eV, and a correction of the energy for the cell's dipole. Structures, and every value that names no other method, are from r²SCAN+rVV10 on a shifted 2×2 k-mesh, at its own lattice constant. Structures, paths and vibrations are on quicker settings (450 eV, coarser grids and softer datasets), and the values under energies are single points at 500 eV. At each minimum and top the next lower total moment was tried too. So was the next higher, if the free guest and the empty sheet have that much, if moments were opposed, or if the gap for turning a spin was under 1.2 eV. Where a low-lying state had two or more unpaired electrons on separate atoms, one start with those opposed was tried as well. The values of HSE06+D3(BJ), rev-vdW-DF2, RPBE+D3(0) are single points at those structures, from r²SCAN+rVV10's lowest spin state and any of another total within 0.4 eV, and not their own minima or saddles. D3 is added by the library dftd3, with no three-body term. Each value under energies includes the change that r²SCAN+rVV10 gave on a shifted 4×4 k-mesh. The periodic cell is neutral, with one guest, and the sheet free-standing, with no substrate or field. Spin is collinear, with no spin–orbit coupling. Energies are static, with no zero-point or thermal terms, except where they say so.", "search": "The learned potential PET-MAD-S 1.6 proposed the structures: it dropped the atom on up to ten spots of each face (or of one, where they're alike) and put it at 16 random places in the sheet, all within 2.5 Å of the defect's middle, and relaxed 6 ways through, of which 1 had its minima relaxed in DFT. The minima and tops given here were then relaxed in r²SCAN+rVV10, with every atom free and the cell fixed, by our own optimiser. A hop's images were roughly relaxed across it, each with a spring to its proposed place, and its saddle was then converged with no spring. A saddle's order was tested only in the guest's own vibrations. The atom was also dropped into the widest channel in r²SCAN+rVV10 itself, and straight over the potential's best landing if that lay within the sheet and no other drop had reached it. The path is the lowest over all those hops, which may be joined through copies by symmetry. Hops that looked far lower than the highest weren't climbed. No path was tried on which the atom stays behind in place of one of the sheet's, or carries one away, so a lower route may exist.", "lab_check": "This kind missed its only measured barrier: r²SCAN+rVV10 gives 4.2 eV for H through flat graphene, four times the 1.0 eV that one lab infers for it (Sun et al., arXiv:1912.09220), perhaps of another process. H's binding to graphene is within 3% of a value inferred from its lifetime on graphite, and Si's bond in graphene's vacancy within 4% of its imaged length. Six of seven observed sites or moments are right. The exception is H on h-BN, which is seen on B in a thin film, and here rests unbonded. Nothing is checked for the chalcogenides, or for a barrier at a defect.", "known_errors": "The search can miss a lower path or minimum. Two random cases that were searched again, harder and from another seed, gave the same within 1 meV, which is too few to say how often. The cell's size is still untested for atoms. The other functionals are at the main one's lattice constant, so part of their spread is strain. In graphene and h-BN, RPBE gains about 0.8 eV for each Å by which the sheet's bonds lengthen in all, which can be most of a low barrier, and rev-vdW-DF2 a third of that. ", "definitions": "A minimum counts if the guest has pulled none of the sheet's atoms from its place and lies within 3.3 Å of the defect's axis, or else only where no other was found. A landing is the lowest such one that an atom dropped from that side relaxed into, which can lie within the sheet, or any lower one on the paths at over 0.5 Å from the middle on that side, if the way from there has the same top. A barrier is the path's top over that landing, so it leaves out the energy to get away again afterwards. The binding energy is the free atom's and the empty sheet's, less that of the deepest minimum that counts, which needn't lie on the path. A height is over the sheet's middle plane, as that lies about the atom. ", "empty_sheet": {"cell": "C66O2N2", "lattice_constant_A": 2.456, "faces_are_alike": true, "widest_straight_channel_radius_to_the_nuclei_A": 1.88, "buckling_A": 0.01, "cell_moment_muB": 0, "about": "It was relaxed from the lowest form that an earlier search, in our DFT code, had found from starts near the plain cut. One whose atoms have hopped to other sites could be lower.", "largest_move_as_the_opening_relaxed_A": 0.11}, "free_atom_moment_muB": {"r²SCAN+rVV10": 1.0, "HSE06+D3(BJ)": 1.0, "rev-vdW-DF2": 1.0, "RPBE+D3(0)": 1.0}, "outcome": "In r²SCAN+rVV10 the top lies 1.4 eV over the free atom, so a landed atom leaves the sheet more easily than it passes, unless leaving has as high a barrier, which wasn't calculated.", "energies": {"barrier_from_above_eV": {"r²SCAN+rVV10": 2.79, "HSE06+D3(BJ)": 2.88, "rev-vdW-DF2": 2.56, "RPBE+D3(0)": 2.28}, "binding_energy_eV": {"r²SCAN+rVV10": 1.42, "HSE06+D3(BJ)": 1.35, "rev-vdW-DF2": 1.51, "RPBE+D3(0)": 1.32}, "top_over_the_free_atom_eV": {"r²SCAN+rVV10": 1.37, "HSE06+D3(BJ)": 1.53, "rev-vdW-DF2": 1.05, "RPBE+D3(0)": 0.96}, "deepest_minimum_over_half_a_molecule_of_Cl₂_eV": {"r²SCAN+rVV10": -0.13, "HSE06+D3(BJ)": -0.04, "rev-vdW-DF2": -0.1, "RPBE+D3(0)": -0.02}, "top_over_half_a_molecule_of_Cl₂_eV": {"r²SCAN+rVV10": 2.66, "HSE06+D3(BJ)": 2.84, "rev-vdW-DF2": 2.46, "RPBE+D3(0)": 2.26}, "deepest_minimum_over_an_adatom_on_the_perfect_sheet_eV": {"r²SCAN+rVV10": -0.54, "HSE06+D3(BJ)": -0.68, "rev-vdW-DF2": -0.45, "RPBE+D3(0)": -0.33}, "top_over_an_adatom_on_the_perfect_sheet_eV": {"r²SCAN+rVV10": 2.25, "HSE06+D3(BJ)": 2.21, "rev-vdW-DF2": 2.11, "RPBE+D3(0)": 1.95}}, "the_guest's_vibrations_per_cm": {"about": "Harmonic, and negative where imaginary. The sheet is held still, so the top's lowest, which is taken as the one along the path, can be real. Those under about 100, or 200 for H, are within the noise.", "at_the_landing_from_above": [133, 137, 238], "at_the_top": [117, 210, 426]}, "what_zero_point_energy_would_add_to_the_barrier_eV": 0.01, "rates": {"about": "Passages a second of an atom at the upper landing, by harmonic transition-state theory with no tunnelling: the prefactor times exp(−barrier/kT). The prefactor has only the guest's own vibrations and zero-point energy, with the sheet held still and soft or imaginary modes taken as at least 50 cm⁻¹, so it's rough, by a factor of ten or more. It leaves out getting away on the far side, and the atom's leaving, pairing or etching the sheet by easier ways.", "at_25_C": {"log10_of_the_prefactor_per_s": 12.1, "log10_of_the_rate_per_s": {"r²SCAN+rVV10": -35.1, "HSE06+D3(BJ)": -36.6, "rev-vdW-DF2": -31.2, "RPBE+D3(0)": -26.4}, "spread_in_decades": 10.1}, "at_400_C": {"log10_of_the_prefactor_per_s": 12.2, "log10_of_the_rate_per_s": {"r²SCAN+rVV10": -8.7, "HSE06+D3(BJ)": -9.4, "rev-vdW-DF2": -7.0, "RPBE+D3(0)": -4.9}, "spread_in_decades": 4.5}}, "landing_from_above": {"height_A": 2.21, "nearest_neighbours_A": {"C": [1.96]}, "moment_in_the_guest's_paw_sphere_muB": 0.03, "guest_bader_charge_e": -0.34, "largest_move_of_a_sheet_atom_A": 0.42, "cell_moment_muB": {"r²SCAN+rVV10": 1.0, "HSE06+D3(BJ)": 1.0, "rev-vdW-DF2": 0.64, "RPBE+D3(0)": 0.8}}, "top_of_the_path": {"height_A": -1.96, "nearest_neighbours_A": {"C": [1.71]}, "moment_in_the_guest's_paw_sphere_muB": 0.01, "guest_bader_charge_e": -0.11, "largest_move_of_a_sheet_atom_A": 2.35, "sheet_bonds_opened": ["C–O from 1.37 to 3.06 Å"], "cell_moment_muB": {"HSE06+D3(BJ)": 1.0, "rev-vdW-DF2": 0.0, "RPBE+D3(0)": 0.0}, "energy_of_deforming_the_sheet_alone_eV": 4.66}, "path": {"about": "From above to below, in r²SCAN+rVV10 on the quicker settings and the coarser mesh. Energies count from the landing from above, and the images' include the smearing's entropy. Images are only roughly relaxed, on springs, and can lie a few per cent over a saddle. Of two humps in a hop that mirror each other only one was climbed.", "steps": [{"minimum_eV": 0.0, "height_A": 2.21, "nearest_neighbours_A": {"C": [1.96]}}, {"hop": "climbed", "top_eV": 2.81, "images_height_A": [2.21, 2.15, 2.02, 1.95, 1.56, 1.03, 0.47, -0.0, -0.53, -0.98, -1.42, -1.64, -1.96, -2.08, -2.28, -2.21], "images_eV": [0.0, 0.12, 0.66, 1.09, 1.28, 1.84, 2.35, 2.65, 2.78, 2.75, 2.79, 2.81, 2.81, 2.53, 0.31, 0.0], "images_cell_moment_muB": [1.0, 1.0, 1.0, 1.0, 1.0, 1.0, 1.0, 1.0, 1.0, 1.0, 1.0, 1.0, 1.0, 1.0, 1.0, 1.0]}, {"minimum_eV": 0.0, "height_A": -2.21, "nearest_neighbours_A": {"C": [1.96]}}], "crosses_this_far_from_the_axis_A": 1.4}, "structures": {"about": "Cartesian positions in Å, from r²SCAN+rVV10, of the guest and then of 24 of the sheet's atoms about its way.", "cell": [[14.737, 0.0, 0.0], [-7.368, 12.762, 0.0], [0.0, 0.0, 14.0]], "empty": ["C -1.79 2.49 0.00", "O -0.58 1.84 0.00", "C 1.82 -3.90 0.00", "O 0.58 -1.84 0.00", "C 1.79 -2.49 0.00", "N 1.84 0.40 0.00", "C 2.99 -0.27 0.00", "C 0.62 2.51 0.00", "C 1.85 1.75 0.00", "C 2.98 -1.73 0.00", "C 4.24 -2.45 0.00", "C 4.28 0.38 0.00", "C -4.28 -0.38 0.00", "C -3.08 -3.91 0.00", "C -1.85 -4.62 0.00", "C -4.30 -1.79 0.00", "C -3.07 -2.50 0.00", "C -2.99 0.27 0.00", "N -1.84 -0.40 0.00", "C -2.98 1.73 0.00", "C -0.63 -3.90 0.00", "C 0.61 -4.62 0.00", "C -1.85 -1.75 0.00", "C -0.62 -2.51 0.00"], "landing_from_above": ["Cl -0.45 -2.38 2.37", "C -1.78 2.49 -0.04", "O -0.58 1.84 -0.06", "C 1.82 -3.90 0.06", "O 0.57 -1.86 -0.06", "C 1.78 -2.50 0.01", "N 1.84 0.41 -0.07", "C 2.99 -0.27 -0.06", "C 0.62 2.51 -0.06", "C 1.85 1.75 -0.06", "C 2.98 -1.73 -0.03", "C 4.23 -2.45 -0.02", "C 4.28 0.37 -0.05", "C -4.28 -0.37 0.01", "C -3.07 -3.91 0.09", "C -1.84 -4.62 0.08", "C -4.30 -1.78 0.03", "C -3.07 -2.49 0.09", "C -3.01 0.28 0.02", "N -1.85 -0.41 0.10", "C -2.98 1.73 -0.02", "C -0.62 -3.94 0.14", "C 0.60 -4.63 0.06", "C -1.87 -1.73 0.15", "C -0.57 -2.49 0.42"], "top_of_the_path": ["Cl -0.58 -2.00 -2.66", "C -1.81 2.48 -0.04", "O -0.60 1.82 0.00", "C 1.84 -3.91 -0.47", "O 1.89 -2.04 -1.94", "C 2.12 -2.48 -0.83", "N 1.84 0.37 0.04", "C 3.03 -0.29 0.10", "C 0.60 2.48 0.08", "C 1.83 1.72 0.10", "C 3.08 -1.72 0.00", "C 4.27 -2.45 0.19", "C 4.29 0.39 0.24", "C -4.32 -0.37 0.09", "C -3.11 -3.91 0.07", "C -1.87 -4.58 -0.12", "C -4.34 -1.78 0.19", "C -3.14 -2.50 0.01", "C -3.07 0.27 -0.19", "N -2.01 -0.43 -0.59", "C -3.01 1.73 -0.09", "C -0.71 -3.88 -0.61", "C 0.59 -4.57 -0.54", "C -2.04 -1.78 -0.51", "C -1.00 -2.57 -1.11"]}, "run_times": ["r²SCAN+rVV10 relaxations of the perfect sheet's unit in VASP, at eight lattice constants (2 atoms): 292 s on 8 vCPUs (AMD EPYC).", "r²SCAN+rVV10 relaxation in VASP, with any trials of other spin states, 9 runs (70 to 71 atoms): 1,140 to 4,426 s each on 16 vCPUs (AMD EPYC, Intel Xeon).", "a search for resting places and paths, by the learned potential PET-MAD-S 1.6 (71 atoms): 548 s on 8 vCPUs (AMD EPYC).", "r²SCAN+rVV10 relaxation of one image across its path, in VASP, 14 runs (71 atoms): 1,017 to 4,848 s each on 16 vCPUs (AMD EPYC, Intel Xeon).", "r²SCAN+rVV10 search for a saddle in VASP, with the guest's vibrations and any trials of other spin states there, 3 runs (71 atoms): 3,198 to 3,665 s each on 16 vCPUs (AMD EPYC).", "single points in VASP, with any trials of other spin states, by r²SCAN+rVV10, rev-vdW-DF2, RPBE+D3(0), 3 runs (70 to 71 atoms): 3,869 to 10,090 s each on 16 vCPUs (AMD EPYC, Intel Xeon).", "single points in VASP, with any trials of other spin states, by r²SCAN+rVV10, HSE06+D3(BJ), 3 runs (70 to 71 atoms): 2,353 to 4,405 s each on 32 vCPUs (AMD EPYC, Intel Xeon).", "single points in VASP, with any trials of other spin states, by r²SCAN+rVV10 (70 atoms): 2,188 s on 16 vCPUs (AMD EPYC).", "the guest's vibrations by finite differences, in r²SCAN+rVV10, in VASP (71 atoms): 1,706 s on 16 vCPUs (AMD EPYC).", "single points in VASP, with any trials of other spin states, by r²SCAN+rVV10, rev-vdW-DF2, RPBE+D3(0), 2 runs (1 to 2 atoms): 192 to 544 s each on 8 vCPUs (AMD EPYC).", "single points in VASP, with any trials of other spin states, by r²SCAN+rVV10, HSE06+D3(BJ), 2 runs (1 to 2 atoms): 138 to 360 s each on 8 vCPUs (AMD EPYC, Intel Xeon).", "single points in VASP, with any trials of other spin states, by r²SCAN+rVV10 (1 atoms): 139 s on 8 vCPUs (AMD EPYC).", "r²SCAN+rVV10 relaxation in VASP, with any trials of other spin states (2 atoms): 203 s on 8 vCPUs (Intel Xeon)."]}